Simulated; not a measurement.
{"property": "XPS core-level shifts at a defect", "host": "monoclinic HfO₂", "formula": "HfO2", "space_group": "P2_1/c", "defect": "Lu on a site of Hf next to Zr on a site of Hf", "symbol": "Lu_Hf–Zr_Hf(-1)", "charge": -1, "series": ["Core-level shifts of Lu in monoclinic HfO₂", "Core-level shifts of Zr in monoclinic HfO₂", "Core-level shifts of the host's atoms around a guest on a site of Hf next to Zr on a site of Hf in monoclinic HfO₂"], "method": "Every value is calculated by DFT, and not measured, in the plane-wave PAW program VASP 6.6.1. The cell has 144 sites, on a lattice from r²SCAN in our DFT code, with one mean-value k-point, a cutoff of 410 eV, a finer grid for the density than usual and the PAW files Hf_sv_GW, Lu, O and Zr_sv. The start is the lowest state of this charge in an earlier search of many sites, shapes and spins, in r²SCAN and HSE06. Its relaxation is in the meta-GGA r²SCAN, as a closed shell. That state's bonds, charges and core levels are used to choose at most three atoms, within 5.5 Å of the defect. On that structure, r²SCAN, the screened hybrid HSE06 and the GGA PBEsol give each one's binding energy as the difference of two total energies (ΔSCF), without and with a whole core hole. Its electron leaves the cell, the valence electrons relax, and the atoms and the other core electrons are held. The hole has no spin, and there is no spin–orbit coupling. Such an energy holds a constant of the PAW file, so only its shift is given, from a reference in the same supercell. Our own code aligns each cell with the perfect one by its far atoms' core levels, and takes out the potential of a charged defect's images, as Kumagai and Oba's point charges (Phys. Rev. B 89, 195205) in the crystal's calculated static permittivity. Bader charges are from critic2, with the smooth valence density summed in the whole density's basins, so they can differ from all-electron ones. The warm-ups start from neutral atoms' density, which in a charged cell draws a harmless warning from VASP's mixer (BRMIX).", "definitions": "A positive shift is to a higher binding energy. It's that between two peaks of one sample, with one Fermi level, in the limit of few defects. A defect that moves the Fermi level also moves all the peaks together, which isn't counted. A charged defect's own potential is counted, with no screening by free carriers or by a nearby defect of the other sign. The initial-state part is from the Kohn–Sham core level in the ground state, and the screening part is the rest, which is negative where the electrons screen the hole better than at the reference. The final state is the one that an SCF with a closed shell reached, and there are no satellites, widths or intensities. Few atoms lie beside a dilute defect, so a shift doesn't show that its peak could be seen. A small v is a vacancy.", "lab_check": "This method missed its lab check, whose mark was a mean miss of 25%. On 36 shifts of a host's atom with one or two known bonds changed, r²SCAN's mean miss was 0.63 eV, or 56% of the measured shifts' mean size (59% in HSE06 and 52% in PBEsol). Of the 34 that were measured at 0.3 eV or more, it gave 33 the right sign and 1 almost no shift, but it gave the smaller shift of Si–H in silicon the wrong sign. All are lines of O, C, Si, Ge or As, so no metal's line was checked, and none was measured at a lone defect in a bulk crystal. They are of the same bond at a surface, at an interface or in a film, where its strain, screening and charge differ. Our shift was too large in 13 of the 14 where our defect was charged (mostly O–H), and too small in 15 of the 22 where it was neutral. On 6 shifts between two forms of a guest, mostly in heavily doped or implanted samples, r²SCAN's mean miss was 2.55 eV (89%), with every sign right. Most of that miss is from two shifts in SiO₂ between forms of opposite charge, which it made about 2.5 times too large.", "known_error": "In our tests in r²SCAN, a cell about twice as large moved 35 shifts at 16 charged defects by a mean 0.02 eV (1.5% of their mean size) and at most 0.08, and 12 shifts at 6 neutral ones by a mean 0.04 eV (6%) and at most 0.15, at a deep defect in silicon. A cutoff of 600 eV with harder PAW files for the light elements moved 20 shifts by a mean 0.01 eV (0.7%). Like atoms' core levels in the perfect cells differ by up to 0.04 eV, and mostly by under 0.01, so a shift of under 0.1 eV means little. Searching 61 defects again, with three times the random moves, found a lower state at 7 of their 183 stable charges (4%).", "lines": [{"line": "Lu 4d", "atom": "Lu1", "which": "the defect's own Lu", "neighbours_in_r²SCAN": "7 O at 2.15 to 2.33 Å", "Bader_charge_in_r²SCAN_e": 2.2, "against": "the line of Lu_Hf(-1) in the same crystal", "shift_eV": {"r²SCAN": 0.03, "HSE06": 0.03, "PBEsol": 0.03}, "agreement_between_methods": "The three methods agree that it's within 0.1 eV of zero. They span 0.00 eV.", "parts_in_r²SCAN_eV": {"initial_state": 0.05, "screening": -0.02}, "alignment_and_images_included_in_r²SCAN_eV": 0.02, "reference_sites_in_r²SCAN": [{"neighbours": "7 O at 2.14 to 2.33 Å", "Bader_charge_e": 2.2}]}, {"line": "Zr 3d", "atom": "Zr2", "which": "the defect's own Zr", "neighbours_in_r²SCAN": "7 O at 2.00 to 2.28 Å", "Bader_charge_in_r²SCAN_e": 2.65, "against": "the line of Zr_Hf(0) in the same crystal", "shift_eV": {"HSE06": -0.32, "PBEsol": -0.3}, "agreement_between_methods": "The three methods agree on the sign. They span 0.04 eV, or 13% of their mean size.", "parts_in_r²SCAN_eV": {"initial_state": -0.32}, "alignment_and_images_included_in_r²SCAN_eV": -0.25, "reference_sites_in_r²SCAN": [{"neighbours": "7 O at 2.05 to 2.26 Å", "Bader_charge_e": 2.67}]}, {"line": "O 1s", "atom": "O3", "which": "the O whose bonds the defect changes most, or one of several such, which is on or near a site of its own, 2.0 Å from the nearest part of the defect", "neighbours_in_r²SCAN": "1 Zr at 2.00 Å, 1 Hf at 2.09 Å and 1 Lu at 2.15 Å", "Bader_charge_in_r²SCAN_e": -1.31, "against": "the line of O on the same kind of site in the perfect crystal", "shift_eV": {"r²SCAN": -0.52, "HSE06": -0.56, "PBEsol": -0.5}, "shift_from_the_mean_line_of_all_its_sites_eV": {"r²SCAN": -0.77, "HSE06": -0.82, "PBEsol": -0.74}, "agreement_between_methods": "The three methods agree on the sign. They span 0.06 eV, or 11% of their mean size.", "parts_in_r²SCAN_eV": {"initial_state": -0.49, "screening": -0.03}, "alignment_and_images_included_in_r²SCAN_eV": -0.24, "reference_sites_in_r²SCAN": [{"share": 0.5, "neighbours": "4 Hf at 2.14 to 2.25 Å", "Bader_charge_e": -1.36, "shift_from_the_mean_eV": 0.24}, {"is_this_atom's": true, "share": 0.5, "neighbours": "3 Hf at 2.04 to 2.14 Å", "Bader_charge_e": -1.3, "shift_from_the_mean_eV": -0.24}]}], "structure_in_r²SCAN": {"shape": "One Lu lies on a 7-fold site of Hf, with 7 O at 2.15 to 2.33 Å. One Zr lies on a 7-fold site of Hf, with 7 O at 2.00 to 2.28 Å. Those two atoms are 3.93 Å apart.", "largest_force_eV_per_Å": 0.03, "triplet_above_the_closed_shell_at_this_structure_and_k_point_eV": 4.68, "nearest_and_most_shifted_atoms": {"columns": "atom, x, y and z (Å from the defect's middle), Bader charge (e), and initial-state shift (eV; Hf 4f, Lu 4d, O 1s and Zr 3d) from its own site in the perfect crystal, or for one of the defect's own atoms from its reference", "rows": ["Lu1 -1.448 -1.312 0.219 +2.20 +0.05", "Zr2 1.449 1.312 -0.219 +2.65 -0.32", "O3 -0.250 0.306 -0.525 -1.31 -0.49", "O4 0.295 2.857 0.497 -1.30 -0.16", "O5 0.378 -2.393 0.535 -1.31 -0.48", "O6 0.727 1.981 -2.149 -1.30 -0.21", "O7 2.128 -0.169 1.211 -1.36 -0.18", "O8 3.050 2.440 -1.204 -1.36 -0.17", "O9 -2.135 -2.821 -1.253 -1.37 -0.38", "O10 -0.664 -0.610 2.203 -1.31 -0.44", "O11 2.555 -0.257 -1.423 -1.36 -0.16", "O12 -3.076 -0.121 1.261 -1.37 -0.41", "O13 2.606 2.364 1.436 -1.36 -0.17", "O14 -2.580 -2.893 1.450 -1.36 -0.29", "O15 -2.622 -0.202 -1.464 -1.37 -0.39", "Hf16 -1.001 0.879 -2.384 +2.65 -0.26", "Hf17 1.024 -1.719 2.398 +2.65 -0.29", "O18 2.664 -2.838 1.432 -1.36 -0.29"]}, "references": {"Lu_Hf(-1)": "One Lu lies on a 7-fold site of Hf, with 7 O at 2.14 to 2.33 Å.", "Zr_Hf(0)": "One Zr lies on a 7-fold site of Hf, with 7 O at 2.05 to 2.26 Å."}, "primitive_cell_Å": ["5.1136 0.0000 -0.0068", "0.0000 5.1816 0.0000", "-0.8647 0.0000 5.2237"], "supercell_matrix": [[-1, 2, -1], [1, 2, 1], [2, -1, -1]], "nearest_image_Å": 12.4}, "run_times": ["r²SCAN relaxation in VASP, with core levels and a triplet's single point, 3 runs (144 atoms): 534 to 1,594 s each on 16 vCPUs (AMD EPYC, Intel Xeon).", "r²SCAN relaxation of the perfect cell in VASP, with core levels (144 atoms): 401 s on 16 vCPUs (AMD EPYC).", "r²SCAN single point in VASP, and its Bader charges in critic2, 4 runs (144 atoms): 386 to 600 s each on 16 vCPUs (AMD EPYC).", "r²SCAN single points without a core hole and with each, in VASP, from a semilocal warm-up, 4 runs (144 atoms): 464 to 938 s each on 16 vCPUs (AMD EPYC, Intel Xeon).", "HSE06 single point without a core hole, in VASP, from a semilocal warm-up, 4 runs (144 atoms): 1,418 to 2,340 s each on 16 vCPUs (AMD EPYC).", "HSE06 single point with a core hole, in VASP, from a semilocal warm-up, 7 runs (144 atoms): 1,078 to 2,598 s each on 16 vCPUs (AMD EPYC, Intel Xeon).", "PBEsol single points without a core hole and with each, in VASP, from a semilocal warm-up, 4 runs (144 atoms): 275 to 876 s each on 16 vCPUs (AMD EPYC).", "PBEsol single point without a core hole, in VASP, from a semilocal warm-up (144 atoms): 178 s on 16 vCPUs (AMD EPYC)."]}